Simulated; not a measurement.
{"formula": "RhPt6Ag", "space_group": "P4/mmm", "property": "plasma frequency and Fermi velocity", "method": {"name": "r²SCAN", "program": "The DFT code and BoltzTraP2 26.3.1", "known_error": "In our tests on 28 metals, its plasma frequencies missed the measured ones by 13% in the median and were mostly too high, most of all in the magnets Fe and FeSn, at 1.7 and 2.6 times the measured."}, "notes": ["BoltzTraP2 interpolated the bands from 6912 irreducible k-points. The sums over the Fermi surface are at 300 K, without spin–orbit coupling. The plasma frequency is Drude's, unscreened. All electrons are taken to have one mean free path λ, which isn't calculated. Correlations that make electrons heavier are left out.", "These are the figures of the magnetic order that is given, and can change much with that order.", "The remaining notes are on the crystal's structure and ground state.", "The magnetic orders were compared without spin–orbit coupling, which is strong on Rh, and can change which is lowest.", "r²SCAN can give a metal moments that are too large, or that the real one lacks, and can choose the wrong order."], "values": {"plasma_frequency_eV": 5.93, "rms_fermi_velocity_1e5_m_per_s": 4.6, "resistivity_times_mean_free_path_1e-16_ohm_m2": 7.38, "lowest_plasma_frequency_eV": 5.26, "highest_plasma_frequency_eV": 6.24, "resistivity_times_mean_free_path_along_best_axis_1e-16_ohm_m2": 6.72, "resistivity_times_mean_free_path_along_worst_axis_1e-16_ohm_m2": 9.18, "spin_polarisation_of_current_percent": 17}, "structure": {"cell": {"a": 3.947, "c": 7.872}, "sites": [["Rh", "1a", 0, 0, 0], ["Pt", "1c", 0.5, 0.5, 0], ["Pt", "1d", 0.5, 0.5, 0.5], ["Pt", "4i", 0, 0.5, 0.2446], ["Ag", "1b", 0, 0, 0.5]], "relaxed_in": "r²SCAN", "starting_structure": "a calculated one from the Alexandria database"}, "ground_state": {"method": "r²SCAN", "program": "dft", "energy_above_hull_meV_per_atom": 24, "magnetic_order": "ferromagnetic"}, "notes_on_the_results": {"notes": ["The plasma frequency is 6.24 eV in the ab plane and 5.26 along c, with a root mean square of 5.93.", "The resistivity times λ is 6.72 × 10⁻¹⁶ Ω m² in the ab plane and 9.18 along c, with a harmonic mean of 7.38.", "The mean plasma frequency is 4.54 eV for the majority spin and 3.82 eV for the minority spin, which add in squares. In these sums the two spins have 0.47 and 0.50 states per eV and atom, with root-mean-square velocities of 5.06 and 4.12 × 10⁵ m/s. With one relaxation time, the current's spin polarisation is 17%, in favour of the majority spin."]}, "run_times": {"this_property": ["r²SCAN single point with band energies, 29 runs (8 atoms, 784 k-points, spin-polarised): from 14 s (bands at 72 k-points) to 28 s (bands at 320 k-points) on 16 vCPUs (AMD EPYC), summing to 11 min.", "BoltzTraP2, band interpolation and Boltzmann transport, 5 runs (8 atoms): from 17 s (23 bands, 72 irreducible k-points) to 68 s (22 bands, 2,601 irreducible k-points) on 4 vCPUs (AMD EPYC), summing to 2.5 min.", "BoltzTraP2, band interpolation and Boltzmann transport (8 atoms, 23 bands, 6,912 irreducible k-points): 6.2 min on 32 vCPUs (AMD EPYC).", "Together these used 6.4 vCPU-hours."]}}